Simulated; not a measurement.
{"formula": "Sr3Rh7B2", "space_group": "R-3m", "property": "orbital make-up of the electronic states", "method": {"name": "r²SCAN, with Löwdin's projections of the states", "program": "our DFT code", "known_error": "In our tests on 61 crystals, our DFT code and VASP agreed within 0.05 eV on a centre and 1 point on a share nine times in ten, but another choice of orbitals often changes a share by 10 to 60% of itself, and typically moves a centre by 0.1 eV, or by 0.3 for an early metal's d and 0.7 for a metal's p."}, "notes": ["Our DFT code projects the states on free atoms' orbitals, made orthogonal by Löwdin's method, and our own script averages over energy, so counts and shares are approximate.", "A shell's centre is the mean energy of the middle 80% of its filled states, over all its element's atoms, and its marks are the means around their 10% and 90% points. Its count includes its share of the bonds, so a formally empty shell has one too.", "Energies are from the Fermi level, and states are counted down to −12 eV, or −17 for B 2p. A shell may have gaps between its marks, so its centre is a mean and needn't be a level. Weight in a distant band can pull a mark far out, and the centre too.", "Densities of states are of both spins, and are converged to about 5%, except beside narrow peaks and in dips. Those at the Fermi level are averaged over about 0.1 eV, so beside a steep edge they take in its tail.", "The rest of the states lies in shells that aren't named, such as most elements' outer s, or in no orbital, as between the atoms. Most metals' empty p shells aren't projected on, so their neighbours' counts and shares take in part of that weight.", "The empty d shell of Sr is projected on for the shares, and not for the counts.", "The d shell of Sr is wide enough to take in part of the neighbours' states, so its weight at the Fermi level can be too high."], "values": {"filled_shells": {"Rh 4d": {"electrons_per_atom": 8.4, "centre_eV": -2.2, "lower_mark_eV": -4.4, "upper_mark_eV": -0.6}, "B 2p": {"electrons_per_atom": 2.3, "centre_eV": -4.14, "lower_mark_eV": -5.4, "upper_mark_eV": -1.4}}, "states_at_the_fermi_level_per_eV_per_atom": 0.6, "mean_states_per_eV_per_atom_in_ranges_from_the_fermi_level": {"−1.5 to 0 eV": 1.28, "−0.3 to 0 eV": 0.69, "0 to 0.3 eV": 0.59, "0 to 1.5 eV": 0.41}, "shares_at_the_fermi_level_percent": {"Rh 4d": 75, "Sr 4d": 9, "B 2p": 5, "the rest": 11}, "states_at_the_fermi_level_per_eV_per_atom_of_its_element": {"Sr 4d": 0.22, "Rh 4d": 0.78, "B 2p": 0.19}}, "structure": {"cell": {"a": 5.51, "c": 22.618}, "sites": [["Sr", "3a", 0, 0, 0], ["Sr", "6c", 0, 0, 0.1426], ["Rh", "3b", 0, 0, 0.5], ["Rh", "18h", 0.1627, 0.8373, 0.3984], ["B", "6c", 0, 0, 0.3315]], "relaxed_in": "r²SCAN", "starting_structure": "a calculated one, made by putting other elements into a structure from the Materials Project or the Crystallography Open Database and relaxing it with the learned potential PET-OMat"}, "ground_state": {"method": "r²SCAN", "program": "our DFT code", "energy_above_hull_meV_per_atom": 15, "magnetic_order": "none"}, "notes_on_the_results": {"notes": ["Within 1.5 eV of the Fermi level the density of states, per eV and atom and averaged over about 0.1 eV, is highest (1.76) at −0.50 eV. Within 1.5 eV of the Fermi level it is lowest (0.15) at +1.25 eV."]}, "run_times": {"this_property": ["Our DFT code, r²SCAN single point with density of states, 2 runs (12 atoms, 8×8×8 k-mesh, 14×14×14 k-mesh for the density of states): 38 to 39 s each on 16 vCPUs (AMD EPYC).", "Of these, the runs added for the analysis of the shells (methods run: r²SCAN) used 10 vCPU-minutes.", "Of these, the runs added for the analysis of the Fermi level (methods run: r²SCAN) used 10 vCPU-minutes.", "A calculation may also rest on runs that weren't added for it."]}}